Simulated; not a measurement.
{"formula": "AgGaS2", "space_group": "I-42d", "property": "relaxed structure and ground state", "method": {"name": "r²SCAN+D4", "program": "dft", "in_general": "The crystal is relaxed with density functional theory in a plane-wave PAW code, using r²SCAN+D4, with spin. That is r²SCAN, a meta-GGA functional, with the D4 correction for dispersion forces. DFT starts from a learned potential's guess (PET-MAD or PET-OMat) where that lies near the starting structure, and from the starting structure too where the guess goes far. A few collinear magnetic orders are tried wherever a moment survives, and the relaxation keeps the starting symmetry unless such an order lowers it. All this is at 0 K, for perfectly ordered crystals, without zero-point energy, spin–orbit coupling or a Hubbard U. D4 adds an attraction between pairs of atoms, whose strength goes by their elements, their numbers of neighbours and their estimated charges, and a term for triples. For many elements the pairs' strength can change abruptly with the number of neighbours, which put steps of up to 40 meV per atom in the energies of their measured crystals as we scaled the cells. Such steps turned up with Be, Na, Mg, K, Ca, Cr, Mn, Fe, Co, Ni, Rb, Sr, Tc, Ru, Pd, In, Sn, Cs, Ba, Eu, Re, Os, Tl and Pb, though seldom with some of them. Smaller ones, of up to about 7 meV per atom, also turned up with some of the other elements, most often Mo and W."}, "structure": {"cell": {"a": 5.736, "c": 10.322}, "sites": [["Ag", "4a", 0, 0, 0], ["Ga", "4b", 0, 0, 0.5], ["S", "8d", 0.2886, 0.25, 0.125]], "relaxed_in": "r²SCAN+D4", "starting_structure": "a measured one from the Crystallography Open Database", "before_relaxation": {"space_group": "I-42d", "cell": {"a": 5.743, "c": 10.26}, "sites": [["Ag", "4a", 0, 0, 0], ["Ga", "4b", 0, 0, 0.5], ["S", "8d", 0.28, 0.25, 0.125]]}}, "values": {"volume_Å3_per_atom": 21.22, "density_g_per_cm3": 4.73, "formation_energy_eV_per_atom": -0.636, "band_gap_eV": 1.61, "least_direct_gap_eV": 1.61, "magnetic_order": "none"}, "measured": ["Measured at an unlisted temperature: a = 5.743 Å and c = 10.260 Å (Hahn et al., Zeitschrift für anorganische und allgemeine Chemie, 1953; COD 1509348). The relaxed volume is 0.4% larger. In the measured cell, the relaxed fractional coordinates put every atom within 0.05 Å of its measured place."], "notes_on_the_results": {"notes": ["Relaxed AgGaS₂: space group I-42d, 8 atoms in the primitive cell, 21.22 Å³ per atom, 4.73 g/cm³", "Neighbours: Ag has 4 S at 2.54 Å [AgS₄ tetrahedron, angles 105 to 119°]. Ga has 4 S at 2.28 Å [GaS₄ tetrahedron]. S has 2 Ga at 2.28 Å (116° apart) and 2 Ag at 2.54 Å. The shortest Ag–Ag distance is 3.86 Å, Ag–Ga 3.86 Å and Ga–Ga 3.86 Å.", "Formation energy: −0.636 eV per atom, from fcc Ag (space group Fm-3m), α-Ga (space group Cmce) and orthorhombic S₈ (space group Fddd).", "Magnetism: no moments survive from a start with parallel spins.", "Band gap (r²SCAN+D4): 1.61 eV, direct, at Γ."]}, "run_times": {"this_calculation": ["r²SCAN+D4 single point, 2 runs (8 atoms): 21 s (245 k-points) and 55 s (75 k-points, spin-polarised) on 4 vCPUs (Intel Xeon).", "r²SCAN+D4 relaxation (8 atoms, 75 k-points, 5 steps): 57 s on 4 vCPUs (Intel Xeon).", "r²SCAN+D4 single point with band energies, 2 runs (8 atoms, 75 k-points): 13 s (bands at 3 k-points) and 15 s (bands at 38 k-points) on 4 vCPUs (Intel Xeon).", "Together these used 11 vCPU-minutes."]}}